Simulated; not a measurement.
{"formula": "Sc6MnP2", "space_group": "P-62m", "property": "relaxed structure and formation energy", "method": {"name": "r²SCAN", "program": "dft", "known_error": "On magnetic metals in our tests, it missed measured formation enthalpies by 0.08 eV per atom and volumes by 2% on average. Its competing phases and elements may have used any of our builds. Put on one zero, their energies agreed within 0.13 meV per atom in nine of ten, but about one magnetic run in fifty ended in another state."}, "notes": ["A learned potential took the relaxation's first steps, and DFT finished it. No distortion of lower symmetry was looked for, except any that an order of spins or orbitals brings, so the crystal may be unstable against one.", "The hull is built from a list of measured and predicted phases of these elements, in the same method. Most of those were relaxed by a learned potential and then loosely by DFT, which in a few left the potential's cell as it was.", "In our tests the cohesive energies of 22 transition metals missed by 0.4 eV per atom on average, and a compound carries its elements' errors in proportion.", "The states at the Fermi level are averaged over about 0.1 eV.", "A label such as Sc1 counts that element's sites, in the structure's order.", "Our list of phases has no other structure of this formula, so none was compared.", "r²SCAN can give a metal moments that are too large, or that the real one lacks, and can choose the wrong order."], "structure": {"cell": {"a": 7.148, "c": 3.98}, "sites": [["Sc", "3f", 0.4143, 0, 0], ["Sc", "3g", 0.7494, 0, 0.5], ["Mn", "1a", 0, 0, 0], ["P", "2d", "1/3", "2/3", 0.5]], "relaxed_in": "r²SCAN", "before_relaxation": {"source": "a calculated one from the Open Quantum Materials Database", "space_group": "P-62m", "cell": {"a": 7.146, "c": 3.84}, "sites": [["Sc", "3f", 0.408, 0, 0], ["Sc", "3g", 0.7545, 0, 0.5], ["Mn", "1a", 0, 0, 0], ["P", "2d", "1/3", "2/3", 0.5]]}}, "values": {"formation_energy_eV_per_atom": -0.795, "energy_above_hull_meV_per_atom": 22, "cohesive_energy_eV_per_atom": 4.59, "band_gap_eV": 0.0, "states_at_fermi_level_per_eV_per_atom": 0.45, "unenhanced_sommerfeld_coefficient_mJ_per_K2_per_mol_of_atoms": 1.06, "density_g_per_cm3": 3.65, "volume_Å3_per_atom": 19.57, "magnetic_order": "ferrimagnetic", "kind_of_order_is_decided_in_this_method": true, "net_moment_μB_per_formula_unit": 1.51, "dimensions_of_bonding": 3, "is_polar": false, "nearest_neighbours_Å": {"Sc–Mn": 2.68, "Sc–P": 2.73}, "neighbours": {"Sc1": "4 P at 2.93 Å, 1 Mn at 2.96 Å and 6 Sc (2 at 3.11 and 4 at 3.26 Å)", "Sc2": "2 Mn at 2.68 Å, 2 P at 2.73 Å and 8 Sc (2 at 3.10, 2 at 3.11 and 4 at 3.26 Å)", "Mn": "9 Sc (6 at 2.68 and 3 at 2.96 Å) [tricapped trigonal prism]", "P": "9 Sc (3 at 2.73 and 6 at 2.93 Å) [PSc₉ tricapped trigonal prism]"}, "shortest_distances_of_other_pairs_Å": {"Mn–Mn": 3.98}, "lowest_mixture_of_other_formulas": [{"formula": "Sc3P", "space_group": "Pnma", "share_of_atoms": 0.741, "formation_energy_eV_per_atom": -0.893, "structure_is_from": "the Materials Project"}, {"formula": "ScMn2", "space_group": "Fd-3m", "share_of_atoms": 0.167, "formation_energy_eV_per_atom": -0.138, "structure_is_by_analogy": true}, {"formula": "Sc3P2", "space_group": "Pnma", "share_of_atoms": 0.093, "formation_energy_eV_per_atom": -1.425, "structure_is_from": "the Materials Project"}], "energy_above_that_mixture_meV_per_atom": 22}, "notes_on_the_results": {"notes": ["Through its 4 P, Sc1 shares edges with 8 Sc, and corners with 16 Sc (Sc–P–Sc 70 to 137°). Through its 2 P, Sc2 shares edges with 2 Sc, and corners with 12 Sc (Sc–P–Sc 70 to 137°). That count leaves out Mn.", "The formation energy is relative to hcp Sc (ferromagnetic in r²SCAN, unlike the real metal; the moments lower that metal by about 40 meV per Sc atom), antiferromagnetic δ-Mn (lower in r²SCAN than its usual form) and black P (measured enthalpies usually start from red P or else from white P, which lies higher)."]}, "run_times": {"relaxation_and_ground_state": ["The learned potential PET-OMat, first guess at the structure, which DFT may not use (9 atoms): 10 s on 4 vCPUs (AMD EPYC).", "r²SCAN single point, 2 runs (9 atoms, spin-polarised): 27 s (96 k-points) and 3.5 min (360 k-points, light settings) on 4 vCPUs (AMD EPYC).", "r²SCAN relaxation, 3 runs (spin-polarised): from 21 s (9 atoms, 270 k-points, 6 steps) to 66 s (36 atoms, 56 k-points, 4 steps) on 16 vCPUs (AMD EPYC), summing to 1.9 min.", "r²SCAN single point, 3 runs (9 atoms, spin-polarised): from 23 s (360 k-points, light settings) to 43 s (637 k-points) on 4 vCPUs (AMD EPYC), summing to 91 s.", "r²SCAN single point, 6 runs (spin-polarised): from 15 s (18 atoms, 180 k-points, light settings) to 77 s (36 atoms, 132 k-points) on 16 vCPUs (AMD EPYC), summing to 3.9 min.", "r²SCAN single point with band energies (9 atoms, 637 k-points, bands at 128 k-points, spin-polarised): 20 s on 16 vCPUs (AMD EPYC).", "Together these used 2.0 vCPU-hours."]}}